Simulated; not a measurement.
{"formula": "HfAu2", "space_group": "I4/mmm", "property": "relaxed structure and ground state", "method": {"name": "HSEsol", "program": "dft", "in_general": "The crystal is relaxed with density functional theory in a plane-wave PAW code, using HSEsol, a hybrid of PBEsol with a quarter of exact exchange at short range, with spin. DFT starts from a learned potential's guess (PET-MAD or PET-OMat) where that lies near the starting structure, and from the starting structure too where the guess goes far. A few collinear magnetic orders are tried wherever a moment survives, and the relaxation keeps the starting symmetry unless such an order lowers it. All this is at 0 K, for perfectly ordered crystals, without zero-point energy, spin–orbit coupling, a Hubbard U or long-range dispersion forces. Here r²SCAN relaxes each crystal first and searches its magnetic orders. HSEsol then relaxes it again on a coarser k-mesh, and its energy is corrected to the usual mesh by the change that r²SCAN shows between the two. In HSE06, where we tested it, that leaves an error of about 2 meV per atom in an insulator, and up to 20 in a metal. Where both functionals give a crystal no moments and a gap of over 0.15 eV, and r²SCAN shows that the coarser mesh displaces its structure, that is corrected in the same way.", "caveats": ["HSEsol keeps HSE06's screening length, which HSE06's authors chose partly by its agreement with 13 solids' measured band gaps."]}, "notes": ["HSEsol began from r²SCAN's result, and ran on a coarser k-mesh. Its energy is corrected to the usual mesh by the change that r²SCAN shows between the two, which in a metal leaves it uncertain by 5 to 20 meV per atom."], "values": {"volume_Å3_per_atom": 17.89, "density_g_per_cm3": 17.71, "formation_energy_eV_per_atom": -0.607, "band_gap_eV": 0.0, "magnetic_order": "ferromagnetic", "net_spin_moment_μB_per_formula_unit": 0.23, "largest_atomic_spin_moment_μB": 0.12}, "structure": {"cell": {"a": 3.521, "c": 8.659}, "sites": [["Hf", "2a", 0, 0, 0], ["Au", "4e", 0, 0, 0.3315]], "relaxed_in": "HSEsol", "starting_structure": "a calculated one from the Materials Project", "before_relaxation": {"space_group": "I4/mmm", "cell": {"a": 3.546, "c": 8.713}, "sites": [["Hf", "2a", 0, 0, 0], ["Au", "4e", 0, 0, 0.3326]]}}, "notes_on_the_results": {"notes": ["Relaxed HfAu₂: space group I4/mmm, 3 atoms in the primitive cell, 17.89 Å³ per atom, 17.71 g/cm³", "Neighbours: Hf has 10 Au (2 at 2.87 and 8 at 2.89 Å) and 4 Hf at 3.52 Å. Au has 5 Au (4 at 2.86 and 1 at 2.92 Å) and 5 Hf (1 at 2.87 and 4 at 2.89 Å).", "Formation energy: −0.607 eV per atom, from hcp Hf (space group P6_3/mmc) and fcc Au (space group Fm-3m).", "Magnetism: ferromagnetic, with a net moment of 0.23 μB per formula unit (μ₀M = 0.050 T). The moments within atomic spheres, whose radii are about 0.4 of each atom's shortest bond and so grow with it, are Hf 0.12 μB. This order is the lowest that a search in r²SCAN found from five collinear starts. In r²SCAN itself, the state without moments lies 3.9 meV per Hf above parallel spins.", "r²SCAN had relaxed the crystal to 18.35 Å³ per atom.", "Band gap (HSEsol): none, so it is a metal."]}, "run_times": {"this_calculation": ["r²SCAN single point, 9 runs: from 3 s (3 atoms, 576 k-points, spin-polarised, light settings) to 16 s (3 atoms, 4,000 k-points, spin-polarised) on 4 vCPUs, summing to 60 s.", "r²SCAN single point, 2 runs (6 atoms, 288 k-points, spin-polarised, light settings): 7 to 12 s each on 16 vCPUs (AMD EPYC).", "r²SCAN relaxation (3 atoms, 864 k-points, spin-polarised, 5 steps): 5 s on 16 vCPUs (AMD EPYC).", "r²SCAN relaxation (3 atoms, 4,000 k-points, spin-polarised, 6 steps): 4 s on one H100 GPU.", "r²SCAN relaxation (3 atoms, 4,000 k-points, 6 steps): 23 s on 4 vCPUs (AMD EPYC).", "HSEsol single point, 2 runs (3 atoms, 432 k-points): 23 s and 76 s (spin-polarised) on 16 vCPUs (AMD EPYC).", "HSEsol relaxation, 2 runs (3 atoms, 432 k-points, 5 steps): 3.0 min and 7.1 min (spin-polarised) on 16 vCPUs (AMD EPYC).", "Together these used 3.3 vCPU-hours and 4 s of an H100."]}}